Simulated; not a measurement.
{"formula": "CaZn2", "space_group": "Imma", "property": "formation and cohesive energy", "units": {"formation energy": "eV per atom", "cohesive energy": "eV per atom"}, "notes": ["These energies are for 0 K, without zero-point motion, and without spin–orbit coupling unless their method names it.", "The starting structure is a calculated one from the Materials Project, with 6 atoms in the primitive cell.", "A method without structure_from relaxed the crystal itself. Its time sums all of its runs on this crystal, with any search of magnetic orders. A method with structure_from starts from that ground state, whose runs its time leaves out, and so does one with relaxed_again_from, which then relaxes the crystal by its own method. Runs on elements and free atoms, which many crystals share, are mostly left out too. Machines differ, so like runs' times can differ severalfold. K-points are counted before symmetry."], "calculated": {"the local density approximation": [{"method": "LDA", "program": "our DFT code", "notes": ["Its PAW files were made for PBE, and in tests two programs' LDA formation energies typically differed by 0.01 eV per atom, and by 0.02 in oxides."], "values": {"formation energy": -0.318}, "vCPU_hours": 0.13, "longest_run": "Our DFT code, LDA single point (6 atoms, 768 k-points): 13 s on 4 vCPUs (Intel Xeon)"}], "GGAs": [{"method": "AM05", "program": "VASP 6.6.1", "values": {"formation energy": -0.255}}, {"method": "BLYP", "program": "our DFT code", "values": {"formation energy": -0.402}, "vCPU_hours": 0.22, "longest_run": "Our DFT code, BLYP relaxation (6 atoms, 320 k-points, 9 steps): 14 s on 4 vCPUs (AMD EPYC)", "notes_on_the_results": {"notes": ["Its relaxed structure has space group P6/mmm."]}}, {"method": "PBE", "program": "our DFT code", "values": {"formation energy": -0.303}, "vCPU_hours": 0.26, "longest_run": "Our DFT code, PBE single point (12 atoms, 128 k-points, spin-polarised, light settings): 33 s on 4 vCPUs (Intel Xeon)"}, {"method": "PBEsol", "program": "our DFT code", "values": {"formation energy": -0.285}, "vCPU_hours": 0.14, "longest_run": "Our DFT code, PBEsol single point (12 atoms, 128 k-points, spin-polarised, light settings): 13 s on 4 vCPUs (AMD EPYC)"}, {"method": "revPBE", "program": "our DFT code", "values": {"formation energy": -0.294}, "vCPU_hours": 0.23, "longest_run": "Our DFT code, revPBE single point (12 atoms, 128 k-points, spin-polarised, light settings): 32 s on 4 vCPUs (Intel Xeon)"}, {"method": "RPBE", "program": "our DFT code", "values": {"formation energy": -0.292}, "vCPU_hours": 0.15, "longest_run": "Our DFT code, RPBE single point (12 atoms, 128 k-points, spin-polarised, light settings): 15 s on 4 vCPUs (Intel Xeon)"}], "GGAs with dispersion forces": [{"method": "BEEF-vdW", "program": "VASP 6.6.1", "values": {"formation energy": -0.318}}, {"method": "optB86b-vdW", "program": "VASP 6.6.1", "values": {"formation energy": -0.334}}, {"method": "optB88-vdW", "program": "VASP 6.6.1", "values": {"formation energy": -0.377}}, {"method": "PBE+D3", "program": "our DFT code", "values": {"formation energy": -0.294}, "vCPU_hours": 0.15, "longest_run": "Our DFT code, PBE+D3 single point (12 atoms, 144 k-points, spin-polarised, light settings): 13 s on 4 vCPUs (AMD EPYC)"}, {"method": "rev-vdW-DF2", "program": "VASP 6.6.1", "values": {"formation energy": -0.341}}, {"method": "revPBE+D3", "program": "our DFT code", "values": {"formation energy": -0.264}, "vCPU_hours": 0.23, "longest_run": "Our DFT code, revPBE+D3 relaxation (6 atoms, 768 k-points, 4 steps): 22 s on 16 vCPUs (AMD EPYC)"}, {"method": "rVV10", "program": "VASP 6.6.1", "values": {"formation energy": -0.34}}, {"method": "vdW-DF-cx", "program": "VASP 6.6.1", "values": {"formation energy": -0.313}}, {"method": "vdW-DF2", "program": "VASP 6.6.1", "values": {"formation energy": -0.418}, "notes_on_the_results": {"notes": ["Its relaxed structure has space group P6/mmm."]}}, {"method": "vdW-DF3-opt2", "program": "VASP 6.6.1", "values": {"formation energy": -0.343}}], "meta-GGAs": [{"method": "LAK", "program": "VASP 6.6.1", "values": {"formation energy": -0.303}}, {"method": "MS2", "program": "VASP 6.6.1", "values": {"formation energy": -0.253}}, {"method": "OFR2", "program": "VASP 6.6.1", "notes": ["In our tests this functional took one or more elements, which it isn't run on, to energies that seem too low by over 0.1 eV per atom. A compound could do the same."], "values": {"formation energy": -0.305}}, {"method": "revTPSS", "program": "VASP 6.6.1", "notes": ["In our tests this functional took one or more elements, which it isn't run on, to energies that seem too low by over 0.1 eV per atom. A compound could do the same."], "values": {"formation energy": -0.228}}, {"method": "r²SCAN", "program": "our DFT code", "values": {"formation energy": -0.318, "cohesive energy": 1.99}, "vCPU_hours": 0.23, "longest_run": "Our DFT code, r²SCAN single point with band energies (6 atoms, 360 k-points, bands at 317 k-points): 35 s on 4 vCPUs (AMD EPYC 7R32)"}, {"method": "r²SCAN", "program": "VASP 6.6.1", "values": {"formation energy": -0.325, "cohesive energy": 2.0}}, {"method": "r²SCAN+D3", "program": "our DFT code", "values": {"formation energy": -0.313}, "vCPU_hours": 0.32, "longest_run": "Our DFT code, r²SCAN+D3 single point (12 atoms, 128 k-points, spin-polarised, light settings): 20 s on 16 vCPUs (AMD EPYC)"}, {"method": "r²SCAN+D4", "program": "our DFT code", "values": {"formation energy": -0.292}, "vCPU_hours": 0.24, "longest_run": "Our DFT code, r²SCAN+D4 single point (12 atoms, 128 k-points, spin-polarised, light settings): 15 s on 4 vCPUs (AMD EPYC)"}, {"method": "r²SCAN+rVV10", "program": "our DFT code", "values": {"formation energy": -0.307, "cohesive energy": 2.17}, "vCPU_hours": 0.32, "longest_run": "Our DFT code, r²SCAN+rVV10 single point (12 atoms, 128 k-points, spin-polarised, light settings): 21 s on 16 vCPUs (AMD EPYC)"}, {"method": "SCAN", "program": "VASP 6.6.1", "values": {"formation energy": -0.352}}], "hybrid functionals": [{"method": "B3LYP", "program": "our DFT code", "values": {"formation energy": -0.366}, "vCPU_hours": 1.6, "longest_run": "Our DFT code, B3LYP relaxation (6 atoms, 144 k-points, 5 steps): 5.4 min on 16 vCPUs (Intel Xeon)"}, {"method": "HSE06", "program": "our DFT code", "values": {"formation energy": -0.261}, "vCPU_hours": 2.2, "longest_run": "Our DFT code, HSE06 relaxation (6 atoms, 144 k-points, 6 steps): 7.3 min on 16 vCPUs (Intel Xeon)"}, {"method": "HSE06+D3", "program": "our DFT code", "values": {"formation energy": -0.263}, "vCPU_hours": 1.3, "longest_run": "Our DFT code, HSE06+D3 relaxation (6 atoms, 144 k-points, 4 steps): 3.9 min on 16 vCPUs (AMD EPYC)"}, {"method": "HSEsol", "program": "our DFT code", "values": {"formation energy": -0.256}, "vCPU_hours": 1.2, "longest_run": "Our DFT code, HSEsol relaxation (6 atoms, 144 k-points, 4 steps): 3.8 min on 16 vCPUs (Intel Xeon)"}, {"method": "PBE0", "program": "our DFT code", "values": {"formation energy": -0.257}, "vCPU_hours": 1.8, "longest_run": "Our DFT code, PBE0 relaxation (6 atoms, 144 k-points, 4 steps): 6.0 min on 16 vCPUs (Intel Xeon)"}, {"method": "r²SCAN0", "program": "our DFT code", "values": {"formation energy": -0.274}, "vCPU_hours": 1.3, "longest_run": "Our DFT code, r²SCAN0 relaxation (6 atoms, 144 k-points, 4 steps): 4.0 min on 16 vCPUs (Intel Xeon)"}, {"method": "r²SCANh", "program": "our DFT code", "values": {"formation energy": -0.3}, "vCPU_hours": 0.8, "longest_run": "Our DFT code, r²SCANh relaxation (6 atoms, 144 k-points, 4 steps): 2.2 min on 16 vCPUs (AMD EPYC)"}]}}